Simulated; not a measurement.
{"formula": "K2WO4", "space_group": "C2/m", "property": "relaxed structure and ground state", "method": {"name": "BLYP", "program": "dft", "in_general": "The crystal is relaxed with density functional theory in a plane-wave PAW code, using BLYP, a GGA functional, with spin. DFT starts from a learned potential's guess (PET-MAD or PET-OMat) where that lies near the starting structure, and from the starting structure too where the guess goes far. A few collinear magnetic orders are tried wherever a moment survives, and the relaxation keeps the starting symmetry unless such an order lowers it. All this is at 0 K, for perfectly ordered crystals, without zero-point energy, spin–orbit coupling, a Hubbard U or long-range dispersion forces."}, "values": {"volume_Å3_per_atom": 20.02, "density_g_per_cm3": 3.86, "formation_energy_eV_per_atom": -2.393, "band_gap_eV": 4.46, "least_direct_gap_eV": 4.61, "magnetic_order": "none"}, "structure": {"cell": {"a": 12.656, "b": 6.365, "c": 7.764, "beta": 116.34}, "sites": [["K", "4i", 0.008, 0, 0.2322], ["K", "4i", 0.3447, 0, 0.2507], ["W", "4i", 0.3215, 0, 0.7684], ["O", "4i", 0.1648, 0, 0.6135], ["O", "4i", 0.4069, 0, 0.6337], ["O", "8j", 0.1444, 0.268, 0.0827]], "relaxed_in": "BLYP", "starting_structure": "a measured one from the Crystallography Open Database", "before_relaxation": {"space_group": "C2/m", "cell": {"a": 12.39, "b": 6.105, "c": 7.56, "beta": 115.96}, "sites": [["K", "4i", 0.01, 0, 0.235], ["K", "4i", 0.346, 0, 0.259], ["W", "4i", 0.3245, 0, 0.7725], ["O", "4i", 0.164, 0, 0.623], ["O", "4i", 0.416, 0, 0.649], ["O", "8j", 0.141, 0.261, 0.074]]}}, "measured": ["Measured at an unlisted temperature: a = 12.390 Å, b = 6.105 Å, c = 7.560 Å and β = 115.96° (Koster et al., Acta Crystallographica B 25, 1704, 1969; COD 2107025). The relaxed volume is 9.0% larger. In the measured cell, the relaxed fractional coordinates put every atom within 0.13 Å of its measured place."], "notes_on_the_results": {"notes": ["Relaxed K₂WO₄: space group C2/m, 14 atoms in the primitive cell, 20.02 Å³ per atom, 3.86 g/cm³", "Neighbours: K1 has 8 O (6 at 2.74 to 3.00 and 2 at 3.37 Å). K2 has 8 O at 2.72 to 3.37 Å. W has 4 O at 1.81 Å [WO₄ tetrahedron]. O1 has 1 W at 1.81 Å and 4 K (1 at 2.74, 1 at 2.92 and 2 at 3.37 Å). O2 has 1 W at 1.81 Å and 4 K (1 at 2.72, 1 at 2.86 and 2 at 3.37 Å). O3 has 1 W at 1.81 Å and 4 K at 2.85 to 3.04 Å. The shortest K–K distance is 3.52 Å and K–W 3.62 Å.", "Formation energy: −2.393 eV per atom, from bcc K (space group Im-3m), bcc W (space group Im-3m) and O₂ molecules.", "Magnetism: no moments survive from a start with parallel spins.", "Band gap (BLYP): 4.46 eV, indirect, from the zone-boundary point k = (1, 0, −0.5) to Γ. The least direct gap is 4.61 eV, at Γ. Here k is in the reciprocal axes of the conventional cell."]}, "run_times": {"this_calculation": ["BLYP single point, 2 runs (14 atoms): 8 s (36 k-points, spin-polarised) and 11 s (144 k-points) on 4 vCPUs (AMD EPYC).", "BLYP relaxation (14 atoms, 36 k-points, 6 steps): 9 s on 4 vCPUs (AMD EPYC).", "BLYP single point with band energies, 3 runs (14 atoms, 36 k-points): from 5 s (bands at 15 k-points) to 11 s (bands at 79 k-points) on 4 vCPUs (AMD EPYC), summing to 22 s.", "Together these used 3.3 vCPU-minutes."]}}